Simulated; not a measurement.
{"formula": "FeVO4", "space_group": "Cmcm", "property": "magnetic ground state among collinear orders", "method": {"name": "r²SCAN+U (U = 2.5 eV on Fe and 1 eV on V)", "program": "dft", "known_error": "On oxides and halides with a U in our tests, it told rightly whether a magnet has a net moment or is an antiferromagnet in 158 of 184, missed measured ordered moments by 0.3 μB on average, and gave an order to 10 of 11 that really have none."}, "notes": ["The moments are spins alone, and a site's is that within a sphere whose radius is about 0.4 of its atom's shortest bond.", "A label such as O1 counts that element's sites, in the structure's order.", "In our tests on oxides, the gap in r²SCAN with a U missed measured ones by 0.5 eV on average, and was about as often too wide as too narrow."], "caution": "Some of these results are doubtful; see the notes after them.", "structure": {"cell": {"a": 5.606, "b": 8.256, "c": 6.191}, "sites": [["Fe", "4a", 0, 0, 0], ["V", "4c", 0, 0.3573, 0.25], ["O", "8f", 0, 0.2382, 0.0341], ["O", "8g", 0.2363, 0.977, 0.25]], "relaxed_in": "r²SCAN+U (U = 2.5 eV on Fe and 1 eV on V)", "starting_structure": "a measured one from the Crystallography Open Database"}, "values": {"magnetic_order": "antiferromagnetic", "kind_of_order_is_decided_in_this_method": true, "net_moment_μB_per_formula_unit": 0.0, "site_moments_μB": {"Fe": [3.99, -3.99], "O1": [0.05, -0.05]}, "list_of_orders": [{"order": "the ground state's order (spins opposed in all of the Fe–Fe pairs at 3.08 Å and all at 5.00 Å)", "energy_meV_per_magnetic_atom": -21}, {"order": "spins opposed in all of the Fe–Fe pairs at 3.08 Å and half at 5.00 Å", "energy_meV_per_magnetic_atom": -20}, {"order": "spins opposed in all of the Fe–Fe pairs at 3.08 Å and none at 5.00 Å", "energy_meV_per_magnetic_atom": -18.6}, {"order": "spins opposed in half of the Fe–Fe pairs at 3.08 Å and all at 5.00 Å", "energy_meV_per_magnetic_atom": -14.4}, {"order": "parallel spins", "energy_meV_per_magnetic_atom": 0}]}, "measured": ["The measured magnetic order of its Fe atoms is antiferromagnetic, by magnetic measurements (quoted by Romero-Vázquez et al., Crystals, 2022).", "A real order can be non-collinear, or repeat over a longer distance than any of the few arrangements that are calculated."], "ground_state": {"method": "r²SCAN+U", "program": "dft", "energy_above_hull_meV_per_atom": 4}, "notes_on_the_results": {"notes": ["By their coarse meshes of k-points, the list's energies can be several meV off.", "Spins are opposed in all of the Fe–Fe pairs at 3.10 Å. The spins form alternating (011) layers, 2.5 Å apart.", "This is the lowest state found from ten collinear starts. The list's distances and energies, per Fe, are from rougher runs with fewer k-points, on the structure relaxed from parallel spins. With the two compared states relaxed and with the full k-points, this state lies 23 meV per Fe below parallel spins. The list leaves out further states, from −12.8 up."]}}